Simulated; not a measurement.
{"series": "H replaced by X (7.2 per nm², or 1 for each (1×1) cell of the unreconstructed face), on Ge(111), with one H on each top Ge atom", "what_changes": "the halogen X", "about": "These values are gathered from the members' own records, and the series may have further members that aren't given here. A pair of members is compared in the methods that have both. The methods disagree on it if two put it in opposite orders, each by more than any stated margin, and it's otherwise too close to tell if one is within that margin. Signs are counted likewise. A percentage is null where the mean size is within the margin. Agreement between methods doesn't show that they're right.", "quantities": [{"quantity": "the mean energy of H(surface) + HX(g) → X(surface) + H₂(g), in eV", "methods_and_checks": ["r²SCAN+rVV10, on the lowest structures that a search on learned potentials and DFT's relaxations found. A mean or a change counts from the starting surface. RPBE, rev-vdW-DF2 and HSE06 are single points on the r²SCAN+rVV10 structures and lattice, and of those only rev-vdW-DF2 has dispersion. The cell keeps the untreated lattice, so a modified layer can be strained. Energies have no zero-point, thermal or spin–orbit terms, and none is a barrier. Against measurements, r²SCAN+rVV10 overbound atoms on metals by a mean 12% of their bonds (28% for halogens), where RPBE erred by 5%, and its shifts of levels were off by 38%. Both missed our marks. No binding energy was checked on a semiconductor."], "members": [{"member": "F", "note": "The added atoms lie on the surface, and break none of its back bonds.", "r²SCAN+rVV10": -0.28, "RPBE": -0.19, "rev-vdW-DF2": -0.28, "HSE06": -0.08}, {"member": "Cl", "note": "The added atoms lie on the surface, and break none of its back bonds.", "r²SCAN+rVV10": -0.63, "RPBE": -0.39, "rev-vdW-DF2": -0.65, "HSE06": -0.4}, {"member": "Br", "note": "The added atoms lie on the surface, and break none of its back bonds.", "r²SCAN+rVV10": -0.8, "RPBE": -0.49, "rev-vdW-DF2": -0.81, "HSE06": -0.54}, {"member": "I", "note": "The added atoms lie on the surface, and break none of its back bonds.", "r²SCAN+rVV10": -0.83, "RPBE": -0.38, "rev-vdW-DF2": -0.83, "HSE06": -0.52}], "agreement": {"margin": 0.03, "all methods": {"on_each_member's_sign": {"agree": 4, "disagree": 0}, "on_each_pair's_order": {"agree": 4, "disagree": 0, "too_close_to_tell": 2}}, "RPBE against r²SCAN+rVV10": {"on_each_member's_sign": {"agree": 4, "disagree": 0}, "on_each_pair's_order": {"agree": 4, "disagree": 0, "too_close_to_tell": 2}, "mean_difference": 0.273, "mean_absolute_difference_as_percent_of_the_mean_size": 42.9, "mean_absolute_difference_in_changes_between_members_as_percent_of_their_mean_size": 63.2}, "rev-vdW-DF2 against r²SCAN+rVV10": {"on_each_member's_sign": {"agree": 4, "disagree": 0}, "on_each_pair's_order": {"agree": 5, "disagree": 0, "too_close_to_tell": 1}, "mean_difference": -0.0075, "mean_absolute_difference_as_percent_of_the_mean_size": 1.2, "mean_absolute_difference_in_changes_between_members_as_percent_of_their_mean_size": 3.8}, "HSE06 against r²SCAN+rVV10": {"on_each_member's_sign": {"agree": 4, "disagree": 0}, "on_each_pair's_order": {"agree": 5, "disagree": 0, "too_close_to_tell": 1}, "mean_difference": 0.25, "mean_absolute_difference_as_percent_of_the_mean_size": 39.4, "mean_absolute_difference_in_changes_between_members_as_percent_of_their_mean_size": 19.8}}}, {"quantity": "the rise of the vacuum level over the slab's inside, in eV", "methods_and_checks": ["r²SCAN+rVV10, on the lowest structures that a search on learned potentials and DFT's relaxations found. A mean or a change counts from the starting surface. RPBE, rev-vdW-DF2 and HSE06 are single points on the r²SCAN+rVV10 structures and lattice, and of those only rev-vdW-DF2 has dispersion. The cell keeps the untreated lattice, so a modified layer can be strained. Energies have no zero-point, thermal or spin–orbit terms, and none is a barrier. Against measurements, r²SCAN+rVV10 overbound atoms on metals by a mean 12% of their bonds (28% for halogens), where RPBE erred by 5%, and its shifts of levels were off by 38%. Both missed our marks. No binding energy was checked on a semiconductor."], "members": [{"member": "F", "r²SCAN+rVV10": 2.83, "RPBE": 2.65, "rev-vdW-DF2": 2.72, "HSE06": 2.97}, {"member": "Cl", "r²SCAN+rVV10": 1.7, "RPBE": 1.6, "rev-vdW-DF2": 1.6, "HSE06": 1.78}, {"member": "Br", "r²SCAN+rVV10": 1.28, "RPBE": 1.15, "rev-vdW-DF2": 1.16, "HSE06": 1.33}, {"member": "I", "r²SCAN+rVV10": 0.76, "RPBE": 0.64, "rev-vdW-DF2": 0.66, "HSE06": 0.8}], "agreement": {"margin": 0.03, "all methods": {"on_each_member's_sign": {"agree": 4, "disagree": 0}, "on_each_pair's_order": {"agree": 6, "disagree": 0}}, "RPBE against r²SCAN+rVV10": {"on_each_member's_sign": {"agree": 4, "disagree": 0}, "on_each_pair's_order": {"agree": 6, "disagree": 0}, "mean_difference": -0.133, "mean_absolute_difference_as_percent_of_the_mean_size": 8.1, "mean_absolute_difference_in_changes_between_members_as_percent_of_their_mean_size": 3.8}, "rev-vdW-DF2 against r²SCAN+rVV10": {"on_each_member's_sign": {"agree": 4, "disagree": 0}, "on_each_pair's_order": {"agree": 6, "disagree": 0}, "mean_difference": -0.107, "mean_absolute_difference_as_percent_of_the_mean_size": 6.5, "mean_absolute_difference_in_changes_between_members_as_percent_of_their_mean_size": 1.1}, "HSE06 against r²SCAN+rVV10": {"on_each_member's_sign": {"agree": 4, "disagree": 0}, "on_each_pair's_order": {"agree": 6, "disagree": 0}, "mean_difference": 0.0775, "mean_absolute_difference_as_percent_of_the_mean_size": 4.7, "mean_absolute_difference_in_changes_between_members_as_percent_of_their_mean_size": 5.0}}}, {"quantity": "the energy to take off GeX(g), in eV", "methods_and_checks": ["r²SCAN+rVV10. Each value is one local removal from the lowest structure that a search found, with ligands from within 5 Å. What stays behind was only relaxed, so a value is an upper bound, and can jump by several eV between members with the atom that was within reach and how well its hole heals. All the methods share those structures, so their agreement doesn't make such a jump a trend in etching. None has been checked against a measurement. RPBE, rev-vdW-DF2 and HSE06 are single points on the r²SCAN+rVV10 structures and lattice, and of those only rev-vdW-DF2 has dispersion. The cell keeps the untreated lattice, so a modified layer can be strained. Energies have no zero-point, thermal or spin–orbit terms, and none is a barrier."], "members": [{"member": "F", "note": "Bonds cut: 3 Ge–Ge. It had 1 of its 1 ligand already. Its own record lists a doubt.", "r²SCAN+rVV10": 4.47, "RPBE": 2.77, "rev-vdW-DF2": 3.28, "HSE06": 4.38}, {"member": "Cl", "note": "Bonds cut: 3 Ge–Ge. It had 1 of its 1 ligand already. Its own record lists a doubt.", "r²SCAN+rVV10": 4.72, "RPBE": 2.72, "rev-vdW-DF2": 3.53, "HSE06": 4.48}, {"member": "Br", "note": "Bonds cut: 3 Ge–Ge. It had 1 of its 1 ligand already. Its own record lists a doubt.", "r²SCAN+rVV10": 4.72, "RPBE": 2.56, "rev-vdW-DF2": 3.51, "HSE06": 4.44}, {"member": "I", "note": "Bonds cut: 3 Ge–Ge. It had 1 of its 1 ligand already. Its own record lists a doubt.", "r²SCAN+rVV10": 4.33, "RPBE": 1.88, "rev-vdW-DF2": 3.01, "HSE06": 4.09}], "agreement": {"margin": 0.03, "all methods": {"on_each_member's_sign": {"agree": 4, "disagree": 0}, "on_each_pair's_order": {"agree": 3, "disagree": 2, "too_close_to_tell": 1}}, "RPBE against r²SCAN+rVV10": {"on_each_member's_sign": {"agree": 4, "disagree": 0}, "on_each_pair's_order": {"agree": 3, "disagree": 2, "too_close_to_tell": 1}, "mean_difference": -2.08, "mean_absolute_difference_as_percent_of_the_mean_size": 45.6, "mean_absolute_difference_in_changes_between_members_as_percent_of_their_mean_size": 169.7}, "rev-vdW-DF2 against r²SCAN+rVV10": {"on_each_member's_sign": {"agree": 4, "disagree": 0}, "on_each_pair's_order": {"agree": 5, "disagree": 0, "too_close_to_tell": 1}, "mean_difference": -1.23, "mean_absolute_difference_as_percent_of_the_mean_size": 26.9, "mean_absolute_difference_in_changes_between_members_as_percent_of_their_mean_size": 28.9}, "HSE06 against r²SCAN+rVV10": {"on_each_member's_sign": {"agree": 4, "disagree": 0}, "on_each_pair's_order": {"agree": 5, "disagree": 0, "too_close_to_tell": 1}, "mean_difference": -0.212, "mean_absolute_difference_as_percent_of_the_mean_size": 4.7, "mean_absolute_difference_in_changes_between_members_as_percent_of_their_mean_size": 40.1}}}, {"quantity": "the energy to take off GeX₂(g), in eV", "methods_and_checks": ["r²SCAN+rVV10. Each value is one local removal from the lowest structure that a search found, with ligands from within 5 Å. What stays behind was only relaxed, so a value is an upper bound, and can jump by several eV between members with the atom that was within reach and how well its hole heals. All the methods share those structures, so their agreement doesn't make such a jump a trend in etching. None has been checked against a measurement. RPBE, rev-vdW-DF2 and HSE06 are single points on the r²SCAN+rVV10 structures and lattice, and of those only rev-vdW-DF2 has dispersion. The cell keeps the untreated lattice, so a modified layer can be strained. Energies have no zero-point, thermal or spin–orbit terms, and none is a barrier."], "members": [{"member": "F", "note": "Bonds cut: 3 Ge–Ge and 1 Ge–F. It had 1 of its 2 ligands, and took 1 from other atoms. Its own record lists a doubt.", "r²SCAN+rVV10": 3.03, "RPBE": 1.3, "rev-vdW-DF2": 1.76, "HSE06": 2.83}, {"member": "Cl", "note": "Bonds cut: 3 Ge–Ge and 1 Ge–Cl. It had 1 of its 2 ligands, and took 1 from other atoms. Its own record lists a doubt.", "r²SCAN+rVV10": 3.83, "RPBE": 1.58, "rev-vdW-DF2": 2.56, "HSE06": 3.37}, {"member": "Br", "note": "Bonds cut: 3 Ge–Ge and 1 Ge–Br. It had 1 of its 2 ligands, and took 1 from other atoms. Its own record lists a doubt.", "r²SCAN+rVV10": 3.94, "RPBE": 1.39, "rev-vdW-DF2": 2.63, "HSE06": 3.34}, {"member": "I", "note": "Bonds cut: 1 Ge–I and 3 Ge–Ge. It had 1 of its 2 ligands, and took 1 from other atoms. Its own record lists a doubt.", "r²SCAN+rVV10": 3.6, "RPBE": 0.54, "rev-vdW-DF2": 2.21, "HSE06": 2.92}], "agreement": {"margin": 0.03, "all methods": {"on_each_member's_sign": {"agree": 4, "disagree": 0}, "on_each_pair's_order": {"agree": 4, "disagree": 2}}, "RPBE against r²SCAN+rVV10": {"on_each_member's_sign": {"agree": 4, "disagree": 0}, "on_each_pair's_order": {"agree": 4, "disagree": 2}, "mean_difference": -2.4, "mean_absolute_difference_as_percent_of_the_mean_size": 66.6, "mean_absolute_difference_in_changes_between_members_as_percent_of_their_mean_size": 144.9}, "rev-vdW-DF2 against r²SCAN+rVV10": {"on_each_member's_sign": {"agree": 4, "disagree": 0}, "on_each_pair's_order": {"agree": 6, "disagree": 0}, "mean_difference": -1.31, "mean_absolute_difference_as_percent_of_the_mean_size": 36.4, "mean_absolute_difference_in_changes_between_members_as_percent_of_their_mean_size": 13.5}, "HSE06 against r²SCAN+rVV10": {"on_each_member's_sign": {"agree": 4, "disagree": 0}, "on_each_pair's_order": {"agree": 5, "disagree": 0, "too_close_to_tell": 1}, "mean_difference": -0.485, "mean_absolute_difference_as_percent_of_the_mean_size": 13.5, "mean_absolute_difference_in_changes_between_members_as_percent_of_their_mean_size": 53.4}}}, {"quantity": "the energy to take off GeX₄(g), in eV", "methods_and_checks": ["r²SCAN+rVV10. Each value is one local removal from the lowest structure that a search found, with ligands from within 5 Å. What stays behind was only relaxed, so a value is an upper bound, and can jump by several eV between members with the atom that was within reach and how well its hole heals. All the methods share those structures, so their agreement doesn't make such a jump a trend in etching. None has been checked against a measurement. RPBE, rev-vdW-DF2 and HSE06 are single points on the r²SCAN+rVV10 structures and lattice, and of those only rev-vdW-DF2 has dispersion. The cell keeps the untreated lattice, so a modified layer can be strained. Energies have no zero-point, thermal or spin–orbit terms, and none is a barrier."], "members": [{"member": "F", "note": "Bonds cut: 3 Ge–Ge and 3 Ge–F. It had 1 of its 4 ligands, and took 3 from other atoms. With the rest in its lowest known form it would be 3.97 eV in r²SCAN+rVV10, by a run with a doubt. Its own record lists a doubt.", "r²SCAN+rVV10": 4.15, "RPBE": 2.31, "rev-vdW-DF2": 2.96, "HSE06": 3.88}, {"member": "Cl", "note": "Bonds cut: 3 Ge–Ge and 3 Ge–Cl. It had 1 of its 4 ligands, and took 3 from other atoms. Its own record lists a doubt.", "r²SCAN+rVV10": 5.15, "RPBE": 2.55, "rev-vdW-DF2": 3.89, "HSE06": 4.47}, {"member": "Br", "note": "Bonds cut: 3 Ge–Ge and 3 Ge–Br. It had 1 of its 4 ligands, and took 3 from other atoms. Its own record lists a doubt.", "r²SCAN+rVV10": 5.37, "RPBE": 2.24, "rev-vdW-DF2": 3.98, "HSE06": 4.48}, {"member": "I", "note": "Bonds cut: 3 Ge–I and 3 Ge–Ge. It had 1 of its 4 ligands, and took 3 from other atoms. Its own record lists a doubt.", "r²SCAN+rVV10": 4.99, "RPBE": 1.12, "rev-vdW-DF2": 3.56, "HSE06": 3.85}], "agreement": {"margin": 0.03, "all methods": {"on_each_member's_sign": {"agree": 4, "disagree": 0}, "on_each_pair's_order": {"agree": 3, "disagree": 3}}, "RPBE against r²SCAN+rVV10": {"on_each_member's_sign": {"agree": 4, "disagree": 0}, "on_each_pair's_order": {"agree": 3, "disagree": 3}, "mean_difference": -2.86, "mean_absolute_difference_as_percent_of_the_mean_size": 58.2, "mean_absolute_difference_in_changes_between_members_as_percent_of_their_mean_size": 173.3}, "rev-vdW-DF2 against r²SCAN+rVV10": {"on_each_member's_sign": {"agree": 4, "disagree": 0}, "on_each_pair's_order": {"agree": 6, "disagree": 0}, "mean_difference": -1.32, "mean_absolute_difference_as_percent_of_the_mean_size": 26.8, "mean_absolute_difference_in_changes_between_members_as_percent_of_their_mean_size": 22.3}, "HSE06 against r²SCAN+rVV10": {"on_each_member's_sign": {"agree": 4, "disagree": 0}, "on_each_pair's_order": {"agree": 4, "disagree": 0, "too_close_to_tell": 2}, "mean_difference": -0.745, "mean_absolute_difference_as_percent_of_the_mean_size": 15.2, "mean_absolute_difference_in_changes_between_members_as_percent_of_their_mean_size": 73.8}}}]}